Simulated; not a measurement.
{"formula": "HfTi2Pd4Sb4", "space_group": "I-42m", "property": "large polarons", "method": {"name": "r²SCAN, by Fröhlich's model and Feynman's solution of it, from the band masses, the Born charges and the vibrations at Γ", "program": "dft", "known_error": "In our tests on six simple semiconductors and halides, the electrons' coupling lay within 20% of the value that follows from measurements in five (listed by Devreese, arXiv:cond-mat/0004497) and was half of it in CuCl (whose measured phonon we took from memory), and holes, edges of d or f bands and compounds of Pb, Bi or Po weren't tested."}, "notes": ["Spin–orbit coupling is left out. Where an edge is made of the levels of Hf or Sb, other than s levels, it can change that carrier's mass severalfold, and the other values change with the mass.", "Masses are in electron masses, at the polar phonons' energy from each band edge, and α is the Fröhlich coupling. The model leaves out short-range forces, which can trap a carrier whatever its α.", "Here k is in the reciprocal vectors of the cell that is given."], "caution": "Some of these results are doubtful; see the notes after them.", "values": {"electron_frohlich_coupling": 0.271, "electron_polaron_binding_meV": 7.0, "electron_polaron_mass_m_e": 1.8, "hole_frohlich_coupling": 0.174, "hole_polaron_binding_meV": 4.5, "hole_polaron_mass_m_e": 0.76, "mean_longitudinal_polar_phonon_meV": 26}, "structure": {"cell": {"a": 6.233, "c": 12.271}, "sites": [["Hf", "2a", 0, 0, 0], ["Ti", "4d", 0, 0.5, 0.25], ["Pd", "8i", 0.2405, 0.2405, 0.1317], ["Sb", "4c", 0, 0.5, 0], ["Sb", "4e", 0, 0, 0.2608]], "relaxed_in": "r²SCAN", "starting_structure": "a calculated one from the Open Quantum Materials Database"}, "ground_state": {"method": "r²SCAN", "program": "dft", "energy_above_hull_meV_per_atom": 5, "magnetic_order": "none"}, "notes_on_the_results": {"notes": ["ε∞ is 19.31 and ε₀ is 22.9, and 1/ε∞ − 1/ε₀, as a mean over directions, is 0.00814. The longitudinal polar modes that screen most lie between 18 and 30 meV.", "Electrons, at a point near k = (0.06, 0, 1): the conductivity mass is 1.7, and α uses ⟨√m⟩² = 2.0, over 2 bands. Summed over the polar modes, α is 0.27, and with a mean phonon of 26 meV the length √(ħ/2mω) is 8.5 Å. The polaron is bound by 7.0 meV, and its mass is 1.8. With the band's anisotropy, the coupling adds to the polaron's mass, to first order, as α = 0.35 would in a round band. By direction and band, the masses run from about 0.85 to 7.7 or more, so one mass stands for them only roughly.", "Holes, at Γ: the conductivity mass is 0.73, and α uses ⟨√m⟩² = 0.86, over 2 bands. Summed over the polar modes, α is 0.17, and with a mean phonon of 26 meV the length √(ħ/2mω) is 13.1 Å. The polaron is bound by 4.5 meV, and its mass is 0.76. With the band's anisotropy, the coupling adds to the polaron's mass, to first order, as α = 0.21 would in a round band. By direction and band, the masses run from about 0.33 to 5.3 or more, so one mass stands for them only roughly. Another valley at the zone-boundary point k = (0.5, 0.5, 0), 0.09 eV further from the gap, is left out.", "Each band within 0.12 eV of an edge is calculated out to 0.4 Å⁻¹ from it, and interpolated smoothly between the calculated directions. The conductivity mass is from the carriers' mean squared speed in those bands, by Boltzmann's weights. Their kT is set to two fifths of the phonons' energy, so that a parabolic band's current would be carried at that energy.", "For the coupling and the range of masses, a band is taken as a parabola in each direction, which understates α and the polaron's mass where it flattens further out. Where it doesn't reach the phonons' energy, the parabola is fitted where it comes nearest to that, and is rough. In the coupling, a split-off band counts by its Boltzmann factor at 300 K, or is left out if it's over 0.04 eV away and flat in some direction. A polaron's mass is the conductivity mass times the factor that Feynman's whole solution gives for the ellipsoid that best fits its band.", "With so narrow a calculated gap, ε∞ and a light band's mass can be far off, and the polarons' values with them.", "The remaining notes are on the crystal's structure and ground state.", "Without spin–orbit coupling, a narrow gap in r²SCAN of a compound of Sb, Te, Hg or Tl can be too wide as well as too narrow."]}, "run_times": {"this_property": ["r²SCAN DFPT Γ-point phonons, permittivity and Born charges with their ground state (11 atoms, 5×5×5 k-mesh, further k-points of its own for the field's response): 54 s on 16 vCPUs (AMD EPYC).", "r²SCAN single point with band energies (11 atoms, 5×5×5 k-mesh, bands at 99 k-points): 16 s on 16 vCPUs (AMD EPYC).", "r²SCAN single point with band energies, 5 runs (11 atoms, 5×5×5 k-mesh): from 9 s (bands at 1 k-point) to 39 s (bands at 49 k-points) on 4 vCPUs (AMD EPYC), summing to 80 s.", "Together these used 24 vCPU-minutes."]}}